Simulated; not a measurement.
{"formula": "CeBiPuO2", "space_group": "I4mm", "property": "orbital make-up of the electronic states", "method": {"name": "r²SCAN, with Löwdin's projections of the states", "program": "our DFT code", "known_error": "In our tests on 61 crystals, our DFT code and VASP agreed within 0.05 eV on a centre and 1 point on a share nine times in ten, but another choice of orbitals often changes a share by 10 to 60% of itself, and typically moves a centre by 0.1 eV, or by 0.3 for an early metal's d and 0.7 for a metal's p."}, "notes": ["Our DFT code projects the states on free atoms' orbitals, made orthogonal by Löwdin's method, and our own script averages over energy, so counts and shares are approximate.", "A shell's centre is the mean energy of the middle 80% of its filled states, over all its element's atoms, and its marks are the means around their 10% and 90% points. Its count includes its share of the bonds, so a formally empty shell has one too.", "What a shell has below the lowest energy that is counted, as in the 2s bands of N, O and F, is left out, so its count can be short.", "Energies are from the Fermi level, and states are counted down to −12 eV, or −17 for Bi 6s. A shell may have gaps between its marks, so its centre is a mean and needn't be a level. Weight in a distant band can pull a mark far out, and the centre too.", "In reality the 5f states of Pu are much changed by spin–orbit coupling and by correlation, which are left out, so their figures are only a rough guide.", "Densities of states are of both spins, and are converged to about 5%, except beside narrow peaks and in dips. Those at the Fermi level are averaged over about 0.1 eV, so beside a steep edge they take in its tail.", "The rest of the states lies in shells that aren't named, such as most elements' outer s, or in no orbital, as between the atoms. Most metals' empty p shells aren't projected on, so their neighbours' counts and shares take in part of that weight.", "The d shells of Ce and Pu are wide enough to take in part of the neighbours' states, so their weight in the filled states and at the Fermi level can be too high.", "These states are calculated without spin–orbit coupling, which would split Bi 6p and Ce 4f.", "The remaining notes are on the crystal's structure and ground state.", "r²SCAN leaves the 4f electron of trivalent Ce at the Fermi level, which can make an insulator a metal. A partly filled 4f shell has several states in r²SCAN, and a calculation can end in one that is up to 0.1 eV per atom above the lowest.", "A partly filled 5f shell has several states in r²SCAN, and a calculation can end in one that is up to 0.1 eV per atom above the lowest, with another gap and another ranking of the magnetic orders. In our tests, r²SCAN's volumes for metals with moments on plutonium ran from 6% too small to 10% too large.", "The ground state's moments on plutonium are the spins alone, without the orbital moments that spin–orbit coupling brings. The real moments on plutonium, and their order, may be quite different, and in many such metals they vanish.", "DFT can miss strong correlation in the 5f bands of plutonium, so the real states at the Fermi level may be quite different.", "Without a U, r²SCAN can turn an insulating oxide or halide with moments into a metal.", "r²SCAN can give a metal moments that are too large, or that the real one lacks, and can choose the wrong order."], "caution": "The crystal's structure or ground state is in some doubt; see the notes after the results.", "values": {"filled_shells": {"Ce 5d": {"electrons_per_atom": 1.5, "centre_eV": -4.35, "lower_mark_eV": -6.8, "upper_mark_eV": -1.1}, "Ce 4f": {"electrons_per_atom": 1.1, "centre_eV": -0.74, "lower_mark_eV": -4.5, "upper_mark_eV": 0.0}, "Bi 6s": {"electrons_per_atom": 1.6, "centre_eV": -10.55, "lower_mark_eV": -11.0, "upper_mark_eV": -9.2}, "Bi 6p": {"electrons_per_atom": 3.5, "centre_eV": -1.89, "lower_mark_eV": -3.1, "upper_mark_eV": -0.7}, "Pu 6d": {"electrons_per_atom": 1.6, "centre_eV": -4.36, "lower_mark_eV": -8.6, "upper_mark_eV": -1.1}, "Pu 5f": {"electrons_per_atom": 5.2, "centre_eV": -1.14, "lower_mark_eV": -3.0, "upper_mark_eV": -0.2}, "O 2p": {"electrons_per_atom": 4.6, "centre_eV": -5.0, "lower_mark_eV": -5.7, "upper_mark_eV": -3.8}}, "states_at_the_fermi_level_per_eV_per_atom": 0.89, "mean_states_per_eV_per_atom_in_ranges_from_the_fermi_level": {"−1.5 to 0 eV": 0.87, "−0.3 to 0 eV": 1.24, "0 to 0.3 eV": 0.54, "0 to 1.5 eV": 1.36}, "shares_at_the_fermi_level_percent": {"Ce 4f": 47, "Pu 5f": 32, "Bi 6p": 13, "Ce 5d": 3, "Pu 6d": 3, "O 2p": 2, "the rest": 1}, "states_at_the_fermi_level_per_eV_per_atom_of_its_element": {"Ce 5d": 0.13, "Ce 4f": 2.08, "Bi 6s": 0.01, "Bi 6p": 0.57, "Pu 6d": 0.13, "Pu 5f": 1.41, "O 2p": 0.038}}, "structure": {"cell": {"a": 3.986, "c": 13.412}, "sites": [["Ce", "2a", 0, 0, 0], ["Bi", "2a", 0, 0, 0.3366], ["Pu", "2a", 0, 0, 0.6797], ["O", "4b", 0, 0.5, 0.0898]], "relaxed_in": "r²SCAN", "starting_structure": "a calculated one from the Alexandria database"}, "ground_state": {"method": "r²SCAN", "program": "our DFT code", "energy_above_hull_meV_per_atom": 0, "magnetic_order": "ferromagnetic", "kind_of_order_is_decided_in_this_method": false}, "notes_on_the_results": {"notes": ["Within 1.5 eV of the Fermi level the density of states, per eV and atom and averaged over about 0.1 eV, is highest (4.02) at the upper end of that range. Within 1.5 eV of the Fermi level it is lowest (0.23) at −0.50 eV.", "The remaining notes are on the crystal's structure and ground state.", "The magnetic order is undecided, since an order that lay near or below parallel spins in rougher runs has no final run on this structure.", "A distortion to a lower symmetry strains the crystal by up to 0.9% and shifts atoms by up to 0.05 Å, which is averaged out in the structure that is given."]}, "run_times": {"this_property": ["Our DFT code, r²SCAN single point with density of states, 2 runs (10 atoms, 2,601-point k-mesh for the density of states, spin-polarised): 12 min (405 k-points) and 26 min (1,372 k-points) on 16 vCPUs (Intel Xeon)."]}}